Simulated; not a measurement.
{"formula": "K6H4S", "space_group": "Cmcm", "property": "electric field gradients and quadrupole couplings", "method": {"name": "r²SCAN+rVV10", "program": "dft", "known_error": "In our tests on 74 crystals, 83 quadrupole couplings of various elements lay typically 10% from the measured ones, and within 25% four times in five, though small ones can be far off."}, "notes": ["The gradients are for atoms at rest. Vzz is the tensor's principal value of largest size. A coupling is the size of eQVzz/h, for the isotope's tabulated quadrupole moment Q (Stone, IAEA, INDC(NDS)-0833, 2021). A site's number counts its element's sites in the structure's order.", "Our tests had no ²H.", "The remaining notes are on the crystal's structure and ground state.", "The gap in r²SCAN+rVV10 is typically 20 to 30% too narrow, by our tests."], "caution": "Some of these results are doubtful; see the notes after them.", "structure": {"cell": {"a": 4.215, "b": 13.028, "c": 19.986}, "sites": [["K", "4a", 0, 0, 0], ["K", "4c", 0, 0.1702, 0.25], ["K", "8f", 0, 0.2698, 0.5877], ["K", "8f", 0, 0.4483, 0.1606], ["H", "8f", 0, 0.0917, 0.1242], ["H", "8f", 0, 0.3618, 0.0391], ["S", "4c", 0, 0.8364, 0.25]], "relaxed_in": "r²SCAN+rVV10", "starting_structure": "a calculated one from the Alexandria database"}, "values": {"sites": {"K1": {"Vzz_1e21_V_per_m2": 1.11, "asymmetry": 0.81, "Vzz_axis": "at 77° to the line to its nearest atom, an H", "isotope": "39K", "quadrupole_coupling_size_MHz": 1.62, "highest_NQR_line_MHz": 0.894}, "K2": {"Vzz_1e21_V_per_m2": 1.01, "asymmetry": 0.25, "Vzz_axis": "along a", "isotope": "39K", "quadrupole_coupling_size_MHz": 1.48, "highest_NQR_line_MHz": 0.746}, "K3": {"Vzz_1e21_V_per_m2": 0.76, "asymmetry": 0.31, "Vzz_axis": "at 74° to the line to its nearest atom, an H", "isotope": "39K", "quadrupole_coupling_size_MHz": 1.11, "highest_NQR_line_MHz": 0.566}, "K4": {"Vzz_1e21_V_per_m2": 2.96, "asymmetry": 0.05, "Vzz_axis": "at 28° to the line to its nearest atom, an H", "isotope": "39K", "quadrupole_coupling_size_MHz": 4.31, "highest_NQR_line_MHz": 2.16}, "H1": {"Vzz_1e21_V_per_m2": 0.044, "asymmetry": 0.53, "isotope": "2H", "quadrupole_coupling_size_MHz": 0.0031, "highest_NQR_line_MHz": 0.0027}, "H2": {"Vzz_1e21_V_per_m2": 0.04, "asymmetry": 0.54, "isotope": "2H", "quadrupole_coupling_size_MHz": 0.0028, "highest_NQR_line_MHz": 0.0025}, "S": {"Vzz_1e21_V_per_m2": -4.08, "asymmetry": 0.11, "isotope": "33S", "quadrupole_coupling_size_MHz": 6.85, "highest_NQR_line_MHz": 3.43}}}, "ground_state": {"method": "r²SCAN+rVV10", "program": "dft", "energy_above_hull_meV_per_atom": 34, "magnetic_order": "none"}, "notes_on_the_results": {"notes": ["Where the asymmetry is near 1, Vzz's sign and axis say little."]}, "run_times": {"this_property": ["r²SCAN+rVV10 single point with electric field gradients (22 atoms, 96 k-points): 18 s on 16 vCPUs (Intel Xeon)."]}}